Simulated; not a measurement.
{"formula": "Ti4GeSiC2", "space_group": "P-6m2", "property": "Bader charges", "method": {"name": "r²SCAN, with Bader's analysis of the density", "program": "our DFT code", "known_error": "In our tests on over 100 crystals, our DFT code's and VASP's mean charges of an element differed by 0.01 e in the median, and by about 0.3 e at most, in perchlorates, where our DFT code's match a calculation with all the electrons."}, "notes": ["A Bader charge is not an oxidation state: in a salt it's usually smaller, and in an alloy it also counts how the atoms share the space.", "Our own script averages the atoms' charges, and gives any maximum of the density on a bond between two like atoms of a non-metal or metalloid to those atoms.", "Electrons between the atoms, as in an electride, count as an atom's unless the density has a maximum there."], "values": {"mean_charges_e": {"Ti": 1.54, "Ge": -1.02, "Si": -1.08, "C": -2.02}, "mean_basin_volumes_Å3": {"Ti": 9.2, "Ge": 21.4, "Si": 20.8, "C": 12.9}}, "structure": {"cell": {"a": 3.065, "c": 12.859}, "sites": [["Ti", "2g", 0, 0, 0.3432], ["Ti", "2h", "1/3", "2/3", 0.162], ["Ge", "1a", 0, 0, 0], ["Si", "1d", "1/3", "2/3", 0.5], ["C", "2i", "2/3", "1/3", 0.2515]], "relaxed_in": "r²SCAN", "starting_structure": "a calculated one from the Open Quantum Materials Database"}, "ground_state": {"method": "r²SCAN", "program": "our DFT code", "energy_above_hull_meV_per_atom": 38, "magnetic_order": "none"}, "run_times": {"this_property": ["Our DFT code, r²SCAN single point with Bader charges (8 atoms, 1,024 k-points): 22 s on 4 vCPUs (AMD EPYC)."]}}